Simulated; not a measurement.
{"material": "amorphous Al₇₈B₁₀Li₇Si₅ oxide", "nominal_atomic_percent": {"Al": 31.77, "B": 4.07, "Li": 2.85, "O": 59.27, "Si": 2.04}, "how_its_cells_were_made": "The learned potential PET-MAD-S 1.6 cooled 6 melts of about 99 atoms (starting temperature 3300 to 3700 K) at 90 to 100 K/ps, with its pressure corrected to DFT's, to 45% of their starting temperature, and then to 300 K in a few ps. VASP, in r²SCAN+rVV10 without spin, then relaxed each glass's atoms and volume at 0 K. Springs kept the hot anions from pairing. So fast a quench leaves more disorder than a real glass has, and the composition may really crystallise or unmix.", "cell": "Number 1 of 6. One cell's values scatter about the glass's.", "atoms_in_the_cell": {"Al": 31, "B": 4, "Li": 3, "O": 58, "Si": 2}, "structure": {"method": "A learned potential's quench, last relaxed in r²SCAN+rVV10 by our DFT code.", "cubic_cell_side_angstrom": 10.296, "positions_angstrom": {"Al": [[5.42, 3.05, 4.03], [10.22, 4.53, 1.02], [2.48, 6.54, 1.64], [3.0, 3.52, 1.23], [4.68, 1.91, 6.16], [7.5, 1.29, 6.25], [3.98, 5.14, 6.23], [2.55, 3.27, 4.33], [5.0, 5.17, 0.2], [5.75, 2.27, 1.06], [6.03, 7.02, 2.74], [5.6, 8.67, 5.75], [6.37, 2.95, 8.58], [5.39, 10.2, 3.22], [2.74, 0.25, 7.96], [1.2, 4.78, 6.69], [1.22, 1.65, 0.1], [0.36, 0.75, 5.07], [8.94, 6.97, 9.6], [10.03, 9.33, 7.7], [1.5, 8.89, 9.77], [8.27, 1.12, 9.45], [2.98, 0.17, 4.54], [9.73, 9.89, 1.57], [7.31, 4.61, 2.45], [4.68, 8.42, 9.09], [0.9, 5.84, 3.78], [0.31, 2.05, 7.92], [6.99, 9.11, 0.75], [6.13, 6.22, 8.25], [7.16, 8.93, 7.96]], "B": [[3.44, 6.89, 3.94], [8.4, 0.67, 3.77], [3.55, 0.71, 1.75], [8.59, 7.44, 2.04]], "Li": [[1.1, 6.36, 9.1], [0.62, 8.39, 3.85], [3.34, 3.21, 8.54]], "O": [[9.15, 8.36, 6.5], [3.46, 9.61, 9.3], [7.75, 2.07, 7.81], [6.02, 8.72, 2.15], [2.14, 7.12, 3.45], [1.49, 9.32, 8.01], [1.24, 3.35, 0.69], [10.17, 8.14, 9.23], [6.24, 4.66, 9.08], [1.74, 1.79, 4.58], [4.97, 0.8, 1.61], [8.02, 7.6, 0.73], [2.8, 4.85, 7.46], [5.42, 8.03, 7.41], [10.06, 6.82, 4.58], [8.19, 5.86, 6.04], [6.35, 3.02, 2.5], [6.32, 7.32, 4.77], [0.96, 5.52, 2.09], [1.97, 1.71, 8.69], [3.14, 10.16, 2.68], [0.34, 6.24, 7.07], [5.72, 5.48, 6.62], [4.58, 3.34, 0.29], [4.27, 6.84, 2.87], [3.67, 6.51, 5.21], [9.6, 0.51, 3.07], [6.19, 9.24, 9.51], [9.83, 5.54, 9.95], [0.84, 10.21, 0.55], [2.14, 7.57, 0.32], [8.79, 1.17, 5.02], [0.06, 0.68, 6.86], [2.8, 1.6, 1.04], [3.29, 5.25, 0.79], [9.88, 1.85, 9.53], [8.5, 9.96, 8.44], [0.25, 3.45, 7.04], [9.66, 8.25, 2.27], [1.53, 4.63, 4.88], [6.1, 5.59, 1.54], [4.89, 2.43, 7.82], [8.25, 0.04, 0.72], [6.71, 9.93, 6.46], [7.14, 0.34, 3.49], [6.87, 2.06, 10.06], [1.4, 9.66, 4.84], [4.54, 9.27, 4.55], [3.48, 0.6, 6.41], [6.46, 4.78, 4.17], [3.49, 3.57, 2.92], [7.9, 6.63, 2.87], [8.86, 4.1, 1.98], [6.32, 2.38, 5.53], [4.54, 1.41, 4.21], [4.04, 3.55, 5.39], [7.62, 7.17, 8.42], [4.91, 6.72, 9.49]], "Si": [[6.75, 5.85, 5.36], [9.51, 6.85, 6.08]]}}, "density": {"method": "The volume that VASP's r²SCAN+rVV10 gave after the learned potential's quench.", "known_error": "It was 4% from the measured density (root mean square) in 45 oxide glasses and dense films.", "g_per_cm3": 2.87}, "thermal_conductivity": {"method": "Calculated by the harmonic theory of Allen and Feldman, in r²SCAN+rVV10 without spin, by our plane-wave PAW DFT code. That relaxed the cell's atoms again at its volume, to 0.003 eV/Å, and found its force constants by perturbation theory, at 500 eV and Γ. They were interpolated to 4×4×4 wavevectors, with the long-ranged forces of the Born charges. A mode's diffusivity sums its couplings to the others by the heat flux, and we gave that sum's delta function a Gaussian's standard deviation of 1.6 meV, which is four spacings of the lower half of the modes. The modes have Bose–Einstein statistics, and the structure is frozen at every temperature. Anharmonicity, the long free paths of sound waves, any electrons' heat and a film's interfaces are left out.", "known_error": "It usually reads low, and it failed its check on films. For about 55 bulk oxide glasses at room temperature, it gave a median 0.8 of the measured value, and 0.65 to 1.1 for eight in ten. About a quarter of those were measured as diffusivities, which we multiplied by our own heat capacities. For 19 oxide and nitride films the median was 0.8 too, but that range was 0.5 to 1.6, and it predicted the changes between one laboratory's films no better than assuming none. In–Zn and In–Ga–Zn oxides read 0.45 to 0.75, and no oxide of Hf or Zr could be checked. Other temperatures are nearly unchecked, and the cold values can be much lower still, as Si₃N₄'s was at 100 K.", "at_300_k_w_per_m_k": 1.25, "along_x_y_and_z_at_300_k_w_per_m_k": [1.31, 1.12, 1.32], "by_temperature_w_per_m_k": {"100 K": 0.507, "150 K": 0.779, "200 K": 0.986, "250 K": 1.14, "300 K": 1.25, "400 K": 1.4, "500 K": 1.48, "600 K": 1.53}}, "dielectric_response": {"method": "Perturbation theory in r²SCAN+rVV10 by our DFT code, on a shifted 2×2×2 mesh, with the ions' part from the harmonic modes at Γ. One soft mode can dominate that part in a cell.", "known_error": "These weren't themselves checked against measurements. In 356 oxide cells both constants were a median 2% above those of a method in VASP, whose static constant erred by about 25% against measured oxides. That one was 1.6 to 1.8 times too high for five of nine films with much La or Zr, and only 0.4 to 0.6 of the four highest measured constants, those of Nb₂O₅, SrTa₂O₆, LaLuO₃ and a bismuth borate.", "electronic_dielectric_constant": 2.65, "static_dielectric_constant": 7.8, "mean_born_charges_e": {"Al": 2.72, "B": 2.1, "Li": 1.08, "O": -1.76, "Si": 3.19}}, "run_times": ["r²SCAN+rVV10 relaxation, perturbation theory with a field and Allen–Feldman sums in our DFT code (98 atoms): 331 s on 16 vCPUs (AMD EPYC)."]}